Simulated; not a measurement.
{"formula": "NiTa2Te2O10", "space_group": "P-1", "property": "electronic permittivity and Born charges", "method": {"name": "HSE06 perturbation theory, with the ions held, on the structure from r²SCAN+U (U = 2.4 eV on Ni), in its magnetic order", "program": "dft", "known_error": "In our tests of HSE06 on 15 magnetic insulators, beside four in which it gave no value or didn't finish, the electronic permittivity was typically 6% from the measured one, and no crystal's mean error was much over 10%, except in two compounds of Eu, whose values were 20 and 51% too high."}, "notes": ["The indices and the reflectance, at normal incidence, hold well below the gap and above the vibrations, and the polarisability is by Clausius and Mossotti's relation. A single permittivity is a mean over directions, and the single index and the reflectance follow from the mean electronic permittivity. The principal indices are listed lowest first, and the birefringence is their spread.", "Tensors have x along a and y in the plane of a and b, and a Born tensor is that of the atom at its site's listed position, with a row for each direction of the field. An element's sites are numbered in the structure's order.", "The structure's stability wasn't tested in HSE06.", "The values leave out spin–orbit coupling.", "The remaining notes are on the crystal's structure and ground state.", "In our tests on oxides of divalent Mn or Ni, the gap in r²SCAN with a U was mostly too narrow, by up to 1.8 eV.", "r²SCAN+U can choose the wrong magnetic order, or give one to a crystal that really has none."], "structure": {"cell": {"a": 4.971, "b": 6.533, "c": 6.574, "alpha": 83.94, "beta": 71.57, "gamma": 68.77}, "sites": [["Ni", "1a", 0, 0, 0], ["Ta", "2i", 0.3518, 0.3853, 0.871], ["Te", "2i", 0.2727, 0.2024, 0.4042], ["O", "2i", 0.0161, 0.3009, 0.0343], ["O", "2i", 0.2766, 0.4017, 0.5978], ["O", "2i", 0.3068, 0.9679, 0.6686], ["O", "2i", 0.3261, 0.8723, 0.1617], ["O", "2i", 0.3993, 0.4135, 0.1776]], "relaxed_in": "r²SCAN+U (U = 2.4 eV on Ni)", "starting_structure": "a calculated one from the Open Quantum Materials Database"}, "values": {"electronic_permittivity": 4.59, "refractive_index": 2.14, "principal_refractive_indices": [2.031, 2.164, 2.228], "birefringence": 0.197, "reflectance_below_the_gap": 0.132, "electronic_polarisability_Å3_per_formula_unit": 24.5, "electronic_permittivity_tensor": [[4.15, -0.12, 0.05], [-0.12, 4.87, -0.12], [0.05, -0.12, 4.75]], "born_charges_e": [{"site": "Ni", "mean": 2.52, "tensor": [[2.62, 0.23, 0.11], [-0.07, 2.44, -0.25], [-0.13, -0.2, 2.5]]}, {"site": "Ta", "mean": 6.15, "tensor": [[6.45, -0.75, 0.26], [-0.18, 5.64, 0.44], [-0.29, 0.35, 6.37]]}, {"site": "Te", "mean": 4.73, "tensor": [[3.0, 0.21, 0.26], [0.11, 5.79, -0.73], [0.85, -0.58, 5.39]]}, {"site": "O1", "mean": -2.44, "tensor": [[-2.87, 0.15, 0.79], [0.15, -2.35, -0.16], [0.98, -0.04, -2.11]]}, {"site": "O2", "mean": -2.46, "tensor": [[-1.71, 0.06, -1.1], [-0.57, -1.94, -0.79], [-1.82, -0.69, -3.72]]}, {"site": "O3", "mean": -1.99, "tensor": [[-1.46, 0.21, 0.29], [0.99, -2.25, 0.66], [-0.08, 0.59, -2.26]]}, {"site": "O4", "mean": -2.38, "tensor": [[-2.21, 0.96, -0.28], [1.07, -3.38, -0.46], [-0.03, -0.76, -1.55]]}, {"site": "O5", "mean": -2.86, "tensor": [[-2.5, -0.96, -0.28], [-1.55, -2.73, 1.17], [0.46, 1.23, -3.37]]}]}, "ground_state": {"method": "r²SCAN+U", "program": "dft", "energy_above_hull_meV_per_atom": 24, "magnetic_order": "antiferromagnetic"}, "run_times": {"this_property": ["HSE06 single point (30 atoms, 8 k-points, spin-polarised): 42 s on 16 vCPUs (Intel Xeon).", "HSE06 DFPT permittivity and Born charges with their ground state (30 atoms, 8 k-points, further k-points of its own for the field's response, spin-polarised): 5.6 min on 32 vCPUs (Intel Xeon).", "Together these used 3.2 vCPU-hours."]}}